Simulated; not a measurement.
{"formula": "CsRbCeBr6", "space_group": "P-31c", "property": "refractive index and optical absorption", "method": {"name": "r²SCAN+rVV10 by independent particles, moved to HSE06's gap, without excitons, local fields, phonons or spin–orbit coupling", "program": "dft", "known_error": "In our tests on 54 crystals with direct gaps over 1.2 eV, it missed the refractive index measured below the gap by 3% on average, while Abbe numbers were about a quarter too high, and absorption near the edge was often only half the measured."}, "notes": ["r²SCAN+rVV10 misplaces the f levels of Ce, so the transitions from or to them are unreliable.", "The onsets share the error of HSE06's gap. In our three tests on gaps that end in an empty f level, HSE06 without spin–orbit coupling lay 0 to 1.1 eV above the measured optical gap.", "Coordinates of k are in the reciprocal axes of the conventional cell.", "The remaining notes are on the crystal's structure and ground state.", "r²SCAN leaves the 4f electron of trivalent Ce at the Fermi level, which can make an insulator a metal. A partly filled 4f shell has several states in r²SCAN, and a calculation can end in one that is up to 0.1 eV per atom above the lowest.", "The gap of a halide in r²SCAN+rVV10 is typically 25 to 35% too narrow, by our tests."], "caution": "Some of these results are doubtful; see the notes after them.", "structure": {"cell": {"a": 8.441, "c": 12.702}, "sites": [["Cs", "2b", 0, 0, 0], ["Rb", "2c", "1/3", "2/3", 0.25], ["Ce", "2d", "2/3", "1/3", 0.25], ["Br", "12i", 0.057, 0.4018, 0.6247]], "relaxed_in": "r²SCAN+rVV10", "starting_structure": "a calculated one from the Alexandria database"}, "values": {"refractive_index_at_long_wavelengths": 1.75, "electronic_permittivity": 3.07, "refractive_index_at_589_nm": 1.85, "birefringence_at_long_wavelengths": 0.008, "birefringence_at_589_nm": 0.003, "abbe_number": null, "onset_of_direct_absorption_at_1_per_μm_eV": 2.8, "onset_above_band_gap_eV": 0.19, "onset_of_direct_absorption_at_10_per_μm_eV": 2.86, "direct_absorption_at_589_nm_per_μm": 0, "efficiency_of_an_ideal_solar_cell_0.5_μm_thick_by_direct_absorption_percent": 6.6}, "ground_state": {"method": "r²SCAN+rVV10", "program": "dft", "energy_above_hull_meV_per_atom": 76, "magnetic_order": "none"}, "notes_on_the_results": {"notes": ["Every transition is moved up by 1.20 eV, which makes the least direct gap 2.65 eV, as in HSE06. The band gap in HSE06 is 2.61 eV, and without phonons nothing is absorbed between the two.", "The transition across r²SCAN+rVV10's least direct gap, at a point near k = (0.67, −0.33, 0.33), is forbidden or nearly so: its Kane energy 2|p|²/m is under 0.01 eV. The first transition at that point whose mean Kane energy is 1 eV or more lies 2.22 eV higher.", "The polarisations' onsets lie close together: their spread, from where one reaches 1 per μm to where all do, is 0.01 eV.", "Up to 10 eV, the mean ε₂, smoothed by 0.1 eV, has peaks of 2.0 at 3.1 eV, 3.8 at 4.9 eV, 4.0 at 6.9 eV and 3.5 at 8.8 eV.", "The mean index rises by 0.1340 from 656 to 486 nm, for an Abbe number of 6.3, which doesn't count, since the crystal absorbs at or near those wavelengths.", "Sunlight (AM1.5G) offers 4.9 mA/cm² above the band gap of 2.61 eV, of which a film 500 nm thick on a mirror, with no reflection at its front, absorbs 3.1. With only the radiative loss of a perfect absorber with that gap, a film's efficiency would be 6.6%.", "Spin–orbit coupling, which is left out, narrows the band gap by 0.09 eV, and may move the onsets by as much.", "The remaining notes are on the crystal's structure and ground state.", "Its Ce comes out tetravalent, with no moment, which is doubtful in a compound without N, O, F or Cl: in our tests Ce was trivalent in all 30 such compounds that had a gap and a measured structure, though most of their formulas ask for that. So the real crystal, if it exists, may have moments on Ce, and then a narrower gap or none, whatever the method's usual error."]}, "run_times": {"this_property": ["HSE06 single point with band energies (18 atoms, 24 k-points, bands at 1 k-point): 2.2 min on 32 vCPUs (Intel Xeon).", "r²SCAN+rVV10 single point with independent-particle optics (18 atoms, 24 k-points, 225 bands, k·p interpolation between the k-points): 3.2 min on 4 vCPUs (Intel Xeon).", "r²SCAN+rVV10 single point with independent-particle optics (18 atoms, 24 k-points, 1 k-point for the optics, 57 empty bands): 2.5 min on 4 vCPUs (Intel Xeon).", "Together these used 94 vCPU-minutes."]}}